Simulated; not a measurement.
{"material": "A free film of monoclinic (P2₁/c) Hf0.5Zr0.5O2 with (011) faces, 16 layers of cations thick, at its crystal's own lattice, bare", "series": ["A free film of monoclinic (P2₁/c) Hf0.5Zr0.5O2 with (011) faces, at its crystal's own lattice, bare. What changes is the thickness.", "A free film of a compound in the phase monoclinic (P2₁/c) with (011) faces, 16 layers of cations thick, at its crystal's own lattice, bare. What changes is the compound.", "A free film of Hf0.5Zr0.5O2 with faces that come from the fluorite cube's {110}, 16 layers of cations thick, at its crystal's own lattice, bare. What changes is the phase and its face."], "method": "Plane-wave PAW DFT in VASP 6.6.1, with static nuclei and a 600 eV cutoff, on a neutral periodic film of Zr16Hf16O64 with 14 Å of vacuum and a dipole correction. It was cut from the crystal's r²SCAN+rVV10 structure (indexed on a cell of 5.107, 5.209 and 5.268 Å at 90.0°, 99.2° and 90.0°), with a face of 5.107 × 7.409 Å at 83.5°. Hf and Zr fill alternate planes, which cross the film. Energies are on a 3×1 k-mesh that is shifted off Γ. Levels are on a 2×2 one with Γ, which can miss a band's edge, and so are HSE06's energies, as differences from r²SCAN+rVV10's. One-shot HSE06 is HSE06's energy and levels on r²SCAN+rVV10's orbitals, without self-consistency. There is no vibrational energy, substrate or electrode. The learned potential PET-MAD, with an electrostatic term of ours, relaxed 474 arrangements of a face on 1 cut between the layers of cations, with the inside held, and then 10 whole films. It also relaxed 7 starts made from the forms that like films take at another thickness or strain, in a smaller cell or in a like compound, or from its own with Hf and Zr exchanged. With steps from PET-MAD, r²SCAN+rVV10 relaxed 1 structure. No larger cell was searched, and no other phase unless this film or a like one fell into it. Every atom was free, with no symmetry. The other functionals' values are single points on that structure and on its crystal's. Quantum ESPRESSO's are from its version 7.5, on PseudoDojo's norm-conserving files at 90 Ry. By our own marks, a film keeps its phase if at most a twentieth of its middle layers' bonds break, as few are new, and as vectors they lie within 0.42 Å of the crystal's on average. A bond that moves by over 1.2 Å counts as broken.", "known_errors": ["r²SCAN+rVV10's bare surface energies, as means over Wulff shapes, against 17 measured on oxides, nearly all by calorimetry on powders: 28% off on average (our mark is 25%), and 7 are too large in size; the changes between them are 79% off (mark 50%), and 37 of 49 go the right way. This missed our marks. The measurements disagree too: monoclinic ZrO2 has 3.45 J/m² by its heat of solution (Radha et al., 2009), and 1.93 by that of adsorbing water (Drazin and Castro, 2015).", "r²SCAN+rVV10's shifts of the outer atoms, against 18 from diffraction on TiO2, Al2O3, MgO and ZnO: 64% off on average (our mark is 40%), and 12 are too large in size; 16 of 18 have the right sign. This missed our marks.", "The crystals' ionisation energies in HSE06, one-shot or self-consistent, against 9 from photoemission on oxides and GaN: 7% off on average (our mark is 10%), and 3 are too large in size; the changes between them are 71% off (mark 50%), and 24 of 27 go the right way. This missed our marks.", "A search with twice the effort, from another seed, found a lower form, by over 0.02 J/m², in 0 of 40 bare films that keep their phase. The largest gain was 0.00 J/m², or 0% of their mean surface energy.", "The records give the forms so found, but a film with no such start may have missed as much.", "In PBEsol, Quantum ESPRESSO's energies for each area differ from VASP's by 1.1% on average, in 82 of our bare films.", "On average over the 306 of our bare Hf0.5Zr0.5O2 films that had both, one-shot HSE06 differs from self-consistent HSE06 by 0.2% in the energy for each area, +0.05 eV (+0.6%) in the ionisation energy and +0.13 eV (+2.4%) in the gap."], "thickness_at_the_crystal's_density_nm": 2.94, "r²SCAN+rVV10_phase": "Of the 112 bonds that its middle has as cut, it has broken 0, and it has made 0 new. As vectors they lie 0.01 Å from the crystal's. The coordination there is 6.7. So it keeps its phase.", "energies": {"about": "The film's energy over that of its crystal, for the area of its two faces, so it's their mean.", "surface_energy_J_per_m2": {"r²SCAN+rVV10": 1.888, "r²SCAN": 1.664, "PBEsol": 1.558, "LDA": 1.757, "one-shot HSE06": 1.545, "PBEsol in Quantum ESPRESSO": 1.564, "spread_as_percent_of_the_main_value": 18}, "the_compound's_usual_phase": "monoclinic (P2₁/c)", "the_film's_energy_over_that_phase's_crystal_meV_per_cation": {"r²SCAN+rVV10": 276.9, "r²SCAN": 244.0, "PBEsol": 228.4, "LDA": 257.7, "one-shot HSE06": 226.5}}, "r²SCAN+rVV10_stress": {"about": "The film's stress beyond its crystal's, as the mean of its two faces. It's positive where a face would shrink, and x is along the cell's first axis.", "surface_stress_N_per_m": {"xx": -1.51, "yy": 2.06, "xy": 0.23}}, "levels_eV": {"the_top's_vacuum_over_the_bottom's": {"r²SCAN+rVV10": -0.04, "r²SCAN": -0.04, "PBEsol": -0.03, "LDA": -0.04}, "about_the_edges": "Against the vacuum beside each face. The film's own edges are its last filled and first empty levels, wherever in the film they lie. The crystal's edges are those of the bulk, placed by the mean potential at the middle layers' cations, so they leave out surface states and confinement.", "the_film's_own_edges": {"r²SCAN+rVV10": {"top": {"ionisation_energy": 6.25, "electron_affinity": 2.06}, "bottom": {"ionisation_energy": 6.28, "electron_affinity": 2.09}, "gap": 4.19}, "one-shot HSE06": {"top": {"ionisation_energy": 7.0, "electron_affinity": 1.62}, "bottom": {"ionisation_energy": 7.04, "electron_affinity": 1.66}, "gap": 5.38}}, "the_crystal's_edges": {"r²SCAN+rVV10": {"top": {"ionisation_energy": 6.29, "electron_affinity": 2.02}, "bottom": {"ionisation_energy": 6.33, "electron_affinity": 2.06}, "gap": 4.27}, "one-shot HSE06": {"top": {"ionisation_energy": 7.02, "electron_affinity": 1.57}, "bottom": {"ionisation_energy": 7.06, "electron_affinity": 1.61}, "gap": 5.45}}}, "r²SCAN+rVV10_structure": {"about": "Coordinations are Hoppe's effective ones, with their weighted bond lengths. An anion's charge is Bader's, with its hydrogens'. A face's anions are those down to 1.2 Å under its outer layer of cations.", "space_group_within_0.05_A": "P1", "its_cut_leaves_two_like_faces": true, "the_crystal": {"coordination": 6.7, "bond_A": 2.134, "bader_charge_e": 2.66, "anions": ["4 O on 3 cations at 2.09 Å, -1.31 e", "4 O on 4 cations at 2.20 Å, -1.36 e"]}, "layers_of_cations_from_the_top": {"coordination": [5.2, 6.5, 6.8, 6.8, 6.8, 6.7, 6.8, 6.7, 6.7, 6.8, 6.7, 6.8, 6.7, 6.8, 6.4, 5.3], "bond_A": [2.07, 2.131, 2.131, 2.136, 2.134, 2.134, 2.134, 2.134, 2.134, 2.134, 2.134, 2.134, 2.136, 2.132, 2.126, 2.07], "bader_charge_e": [2.59, 2.65, 2.66, 2.66, 2.66, 2.66, 2.66, 2.66, 2.66, 2.66, 2.66, 2.66, 2.66, 2.66, 2.65, 2.59]}, "spacings_between_them_A": [1.283, 2.261, 1.494, 2.162, 1.528, 2.146, 1.537, 2.145, 1.536, 2.147, 1.53, 2.161, 1.496, 2.281, 1.26], "their_changes_from_the_crystal's_percent": [-16.5, 5.5, -2.8, 0.9, -0.6, 0.2, 0.0, 0.1, -0.1, 0.2, -0.5, 0.8, -2.7, 6.4, -18.0], "each_face's_anions_and_any_foreign_ones_inside": {"top": ["1 O on 2 cations at 1.98 Å, -1.21 e", "4 O on 3 cations at 2.13 Å, -1.33 e"], "bottom": ["1 O on 2 cations at 1.98 Å, -1.22 e", "4 O on 3 cations at 2.12 Å, -1.32 e"]}, "cell_A": [[5.107, 0.0, 0.0], [0.842, 7.361, 0.0], [0.0, 0.0, 42.1]], "fractional_positions": {"O": "0.9257 0.4941 0.8339; 0.5006 0.1284 0.8316; 0.4234 0.6547 0.8274; 0.9167 0.8563 0.8102; 0.0793 0.1684 0.8032; 0.5857 0.3726 0.7849; 0.4770 0.8856 0.7812; 0.1127 0.5142 0.7777; 0.9853 0.9970 0.7469; 0.6229 0.6278 0.7437; 0.5177 0.1474 0.7399; 0.0201 0.3433 0.7197; 0.1728 0.6631 0.7172; 0.6641 0.8690 0.6975; 0.5632 0.3847 0.6950; 0.1903 0.0088 0.6903; 0.0705 0.4994 0.6592; 0.7051 0.1253 0.6561; 0.6015 0.6452 0.6524; 0.1025 0.8426 0.6320; 0.2535 0.1634 0.6305; 0.7468 0.3677 0.6104; 0.6453 0.8847 0.6076; 0.2736 0.5076 0.6031; 0.1540 0.0003 0.5718; 0.7874 0.6242 0.5687; 0.6844 0.1451 0.5649; 0.1851 0.3422 0.5445; 0.3352 0.6631 0.5433; 0.8294 0.8674 0.5230; 0.7277 0.3844 0.5201; 0.3559 0.0069 0.5157; 0.2367 0.5003 0.4844; 0.8699 0.1238 0.4812; 0.7670 0.6449 0.4775; 0.2678 0.8420 0.4571; 0.4175 0.1629 0.4559; 0.9120 0.3673 0.4356; 0.8103 0.8840 0.4326; 0.4385 0.5066 0.4282; 0.3196 0.0002 0.3969; 0.9527 0.6235 0.3937; 0.8500 0.1448 0.3901; 0.3503 0.3419 0.3696; 0.5001 0.6627 0.3685; 0.9954 0.8673 0.3481; 0.8928 0.3835 0.3451; 0.5222 0.0070 0.3408; 0.4033 0.5009 0.3095; 0.0350 0.1240 0.3063; 0.9328 0.6439 0.3029; 0.4319 0.8422 0.2829; 0.5818 0.1630 0.2810; 0.0794 0.3667 0.2606; 0.9765 0.8805 0.2575; 0.6071 0.5104 0.2528; 0.4839 0.0004 0.2227; 0.1226 0.6227 0.2193; 0.0110 0.1416 0.2158; 0.5256 0.3392 0.1962; 0.6846 0.6500 0.1900; 0.1798 0.8605 0.1732; 0.0958 0.3781 0.1697; 0.6690 0.0126 0.1661", "Hf": "0.2786 0.9229 0.8210; 0.7548 0.6242 0.7955; 0.3531 0.4246 0.7405; 0.8292 0.1310 0.7046; 0.4326 0.9217 0.6531; 0.9117 0.6297 0.6170; 0.5140 0.4212 0.5659; 0.9940 0.1299 0.5295; 0.5964 0.9209 0.4785; 0.0765 0.6296 0.4420; 0.6791 0.4206 0.3911; 0.1599 0.1292 0.3546; 0.7634 0.9206 0.3033; 0.2425 0.6312 0.2680; 0.8522 0.4143 0.2159; 0.3272 0.1218 0.1814", "Zr": "0.2705 0.3916 0.8202; 0.7461 0.0985 0.7848; 0.3530 0.8794 0.7324; 0.8346 0.5894 0.6974; 0.4370 0.3803 0.6461; 0.9190 0.0892 0.6097; 0.5199 0.8797 0.5587; 0.0015 0.5886 0.5222; 0.6024 0.3794 0.4713; 0.0839 0.0883 0.4348; 0.6850 0.8796 0.3838; 0.1658 0.5881 0.3475; 0.7671 0.3793 0.2962; 0.2439 0.0855 0.2604; 0.8416 0.8880 0.2042; 0.3201 0.5868 0.1788"}}, "run_times": ["a search of the faces with the learned potential PET-MAD, 2 runs (96 atoms): 290 to 401 s each on 16 vCPUs (AMD EPYC).", "relaxations with the learned potential PET-MAD, 2 runs (96 atoms): 42 to 52 s each on 8 vCPUs (AMD EPYC).", "a film's PBEsol single point in Quantum ESPRESSO (96 atoms): 2,119 s on 32 vCPUs (AMD EPYC).", "a crystal's PBEsol single point in Quantum ESPRESSO (12 atoms): 61 s on 8 vCPUs (AMD EPYC)."]}